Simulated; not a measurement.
{"material": "Ru₂Si on GaN(10-10)", "family": "contacts to nitride semiconductors", "design": {"semiconductor": "GaN", "face": "(10-10)", "contact": "Ru2Si"}, "name": "Ru₂Si on GaN(10-10)", "semiconductor": "GaN", "semiconductor_face": "(10-10)", "contact": "Ru2Si", "contact_structure": "Co₂Si type", "contact_space_group": "Pnma", "spin": "none, so any magnetic order is left out", "terminating_element": null, "segregated_element": null, "method": "Periodic cells of alternating semiconductor and contact, each with two interfaces and its own orientation of the contact, which takes the strain. The learned potential PET-MAD chose each cell's endings and arrangement. Our DFT code then relaxed all but the semiconductor's middle in r²SCAN (PAW, 480 eV). A barrier joins r²SCAN's Fermi level to the bulk's HSE06 band edges through the electrostatic potential in that middle, with spin–orbit coupling in the valence edge. It and the interface energy are means of the cell's two interfaces. The interface energy is against the bulk semiconductor and the strained contact, whose strain energy is the learned potential's, at the chemical potentials given, which are in the middle of any range that is left free, and against the pure element for any added atoms. That with no reservoir has each cell at the potentials that favour it least, of those that the two crystals allow. A relaxation has settled once its forces are under 0.12 eV/Å and the next step promises under 0.03 eV, or once they are under 0.35 eV/Å and two steps have gained under 0.03 eV.", "check_against_measurements": {"summary": "This method failed its comparison with measurements on such contacts. Against published electron barriers of 13 contacts on GaN and AlN, it was 1.16 eV off (root mean square), though studies of n-type and p-type layers differ by more than that among themselves. Within one study, the difference between two contacts was 1.00 eV off, which is worse than the 0.42 eV of predicting none. AlGaN₂, BN, most compounds and interface energies are unchecked. That comparison came before the search was made to favour stoichiometric faces, and a rerun of most of its cases was still worse than predicting none. The calculated gaps of GaN and AlN are 3.15 and 5.61 eV, against a measured 3.43 (Liu et al., MRS Proceedings) and 6.02 (Physical Review B 82, 075208, 2010). So these values are this method's, and aren't known to be a real contact's.", "properties": {}}, "notes": ["with one cell, the barrier is that of the arrangement found, and another search could give a different one", "every interface is clean and at 0 K; the search lets the outer 3 to 4 Å of each crystal mix, which for a reactive metal can take up most or all of the contact, as that may be only 11 Å thick", "the search is short and can miss the lowest arrangement, and the barriers have no image lowering or band bending", "the k-mesh is shifted to leave out the zone's centre, so states at a band's very edge aren't sampled; a negative barrier means that the Fermi level lies in the band, and its size is rough", "VASP supplied the band edges' small steps from the k-mesh to the true extrema, and the spin–orbit shift", "in choosing the cells, any more or less N than a stoichiometric face has was priced at whichever end of the semiconductor's range of chemical potentials favours it least"], "electron_barrier_eV": 1.12, "hole_barrier_eV": 2.03, "hse06_band_gap_eV": 3.15, "interface_energy_J_per_m2": 1.87, "interface_energy_with_no_reservoir_J_per_m2": 2.23, "values_are": "means over the cells", "cells_without_a_result": 0, "barrier_standard_error_eV": 0.27, "barrier_standard_error_is": "from the 0.27 eV by which such a contact's cells usually scatter", "chemical_potentials_against_the_elements_eV": {"Ga": -0.65, "N": -0.65, "Ru": -0.3, "Si": -0.6}, "cells": [{"contact_face": "(001)", "contact_strains_percent": [6.2, -1.3], "area_angstrom2": 66.2, "formula": "Ga64N64Ru54Si32", "electron_barrier_eV": 1.12, "hole_barrier_eV": 2.03, "interface_energy_J_per_m2": 1.87, "rough_electron_barriers_at_the_semiconductors_upper_and_lower_faces_from_the_field_in_its_middle_eV": [1.26, 0.97], "k_mesh": [6, 2, 1], "largest_force_eV_per_angstrom": 0.119, "relaxation_settled": true, "thickest_mixed_layer_angstrom": 0.0, "contact_atoms": 86, "contact_atoms_over_3.6_angstrom_from_the_semiconductors": 67, "structure_from_the_learned_potential": {"lattice_angstrom": [[0.0, 5.194, 0.0], [-12.754, 0.0, 0.0], [3.628, -1.932, 40.012]], "species": ["Ru", "Ru", "Ru", "Ru", "Ru", "Ru", "Si", "Ru", "Ru", "Si", "Ru", "Si", "Ru", "Ru", "Ru", "Si", "Si", "Si", "Si", "N", "Ga", "N", "Ga", "Ga", "N", "Ga", "N", "Ga", "N", "N", "Ga", "N", "Ga", "N", "Ga", "N", "N", "Ga", "Ga", "Ga", "N", "Ga", "N", "N", "Ga", "N", "N", "Ga", "N", "Ga", "Ga", "Ga", "N", "Ga", "N", "Ga", "N", "Ga", "N", "Ga", "N", "Ga", "N", "Ga", "N", "Ga", "N", "Ga", "N", "Ga", "N", "Ga", "N", "Ga", "N", "Ga", "N", "Ga", "N", "Ga", "N", "Ga", "N", "Ga", "N", "Ga", "N", "Ga", "N", "Ga", "N", "Ga", "N", "Ga", "N", "Ga", "N", "Ga", "N", "Ga", "N", "Ga", "N", "Ga", "N", "Ga", "N", "Ga", "N", "Ga", "N", "Ga", "N", "Ga", "N", "Ga", "Ga", "Ga", "N", "Ga", "N", "N", "N", "N", "N", "N", "Ga", "Ga", "Ga", "Ga", "N", "Ga", "Ga", "N", "N", "Ga", "N", "N", "Ga", "N", "N", "Ga", "N", "Ga", "N", "Ga", "Ga", "Si", "Ru", "Ru", "Ru", "Si", "Si", "Si", "Ru", "Si", "Ru", "Ru", "Si", "Si", "Ru", "Ru", "Ru", "Ru", "Ru", "Ru", "Si", "Si", "Si", "Ru", "Ru", "Ru", "Ru", "Ru", "Ru", "Si", "Si", "Si", "Ru", "Ru", "Ru", "Ru", "Ru", "Ru", "Si", "Si", "Si", "Ru", "Ru", "Ru", "Ru", "Ru", "Ru", "Si", "Si", "Si", "Ru", "Ru", "Ru", "Ru", "Ru", "Ru", "Si", "Si", "Si", "Ru", "Ru", "Ru", "Ru", "Ru", "Ru", "Si", "Si", "Si"], "cartesian_positions_angstrom": [[-10.953, 1.364, -14.984], [-6.716, 1.267, -14.91], [-2.52, 1.381, -14.745], [-10.649, 3.913, -14.334], [-6.913, 3.838, -14.243], [-2.498, 3.996, -14.106], [-4.833, 0.09, -13.733], [-4.654, 2.756, -13.562], [-0.199, 2.83, -13.468], [-8.746, 5.013, -13.42], [-8.954, 2.109, -13.277], [-1.109, 0.405, -13.034], [-11.611, 0.352, -12.717], [-6.546, 0.781, -12.228], [-3.33, 0.75, -12.082], [-11.028, 2.668, -12.06], [-2.078, 2.762, -12.002], [-7.421, 3.004, -11.826], [-4.935, 2.314, -11.367], [-11.114, 3.203, -10.319], [-11.146, 5.241, -10.305], [-1.683, 3.217, -10.269], [-1.651, 5.21, -10.207], [-7.877, 0.118, -10.157], [-7.874, 3.314, -10.111], [-4.871, 5.2, -10.069], [-4.821, 3.231, -9.913], [-0.002, 2.573, -9.368], [-0.019, 0.61, -9.303], [-9.554, 0.64, -9.303], [-9.54, 2.601, -9.307], [-3.197, 0.616, -9.13], [-3.156, 2.562, -9.111], [-6.385, 0.658, -9.007], [-6.426, 2.594, -8.994], [-0.004, 3.22, -7.5], [-9.564, 3.233, -7.453], [-0.002, 5.186, -7.43], [-9.568, 5.197, -7.421], [-3.18, 5.174, -7.291], [-3.171, 3.226, -7.314], [-6.386, 5.19, -7.218], [-6.389, 3.25, -7.223], [-11.166, 0.63, -6.502], [-11.168, 2.595, -6.509], [-1.562, 0.629, -6.449], [-8.021, 0.644, -6.418], [-1.55, 2.585, -6.449], [-4.764, 0.638, -6.384], [-8.024, 2.596, -6.405], [-4.765, 2.584, -6.38], [-4.778, -0.005, -4.555], [-4.778, 3.243, -4.573], [-1.585, -0.001, -4.595], [-1.585, 3.235, -4.618], [-11.16, 0.005, -4.627], [-11.162, 3.231, -4.654], [-7.984, 0.0, -4.577], [-7.983, 3.242, -4.589], [-6.377, 2.599, -3.682], [-6.377, 0.642, -3.682], [-3.188, 2.599, -3.682], [-3.188, 0.642, -3.682], [0.0, 2.599, -3.682], [0.0, 0.642, -3.682], [-9.565, 2.599, -3.682], [-9.565, 0.642, -3.682], [-3.188, 0.002, -1.841], [-3.188, 3.239, -1.841], [0.0, 0.002, -1.841], [0.0, 3.239, -1.841], [-9.565, 0.002, -1.841], [-9.565, 3.239, -1.841], [-6.377, 0.002, -1.841], [-6.377, 3.239, -1.841], [-4.783, 2.599, -0.92], [-4.783, 0.642, -0.92], [-1.594, 2.599, -0.92], [-1.594, 0.642, -0.92], [-11.16, 2.599, -0.92], [-11.16, 0.642, -0.92], [-7.971, 2.599, -0.92], [-7.971, 0.642, -0.92], [-1.594, 0.002, 0.92], [-1.594, 3.239, 0.92], [-11.16, 0.002, 0.92], [-11.16, 3.239, 0.92], [-7.971, 0.002, 0.92], [-7.971, 3.239, 0.92], [-4.783, 0.002, 0.92], [-4.783, 3.239, 0.92], [-3.188, 2.599, 1.841], [-3.188, 0.642, 1.841], [0.0, 2.599, 1.841], [0.0, 0.642, 1.841], [-9.565, 2.599, 1.841], [-9.565, 0.642, 1.841], [-6.377, 2.599, 1.841], [-6.377, 0.642, 1.841], [0.0, 0.002, 3.682], [0.0, 3.239, 3.682], [-9.565, 0.002, 3.682], [-9.565, 3.239, 3.682], [-6.377, 0.002, 3.682], [-6.377, 3.239, 3.682], [-3.188, 0.002, 3.682], [-3.188, 3.239, 3.682], [-1.596, 2.599, 4.602], [-1.596, 0.64, 4.609], [-11.16, 2.6, 4.579], [-11.162, 0.65, 4.577], [-7.969, 2.602, 4.595], [-7.967, 0.646, 4.589], [-4.782, 2.597, 4.606], [-4.78, 0.637, 4.613], [-11.172, 5.204, 6.395], [-7.948, 5.205, 6.414], [-1.606, 5.196, 6.449], [-11.166, 3.254, 6.415], [-4.771, 5.193, 6.456], [-7.967, 3.248, 6.446], [-1.604, 3.236, 6.456], [-4.783, 3.232, 6.463], [-9.572, 0.67, 7.268], [-12.743, 0.65, 7.337], [-6.37, 0.633, 7.366], [-9.582, 2.618, 7.324], [-12.741, 2.603, 7.335], [-6.381, 2.588, 7.367], [-3.193, 2.579, 7.376], [-3.186, 0.622, 7.409], [-9.532, 5.235, 9.061], [0.002, 5.205, 9.164], [-12.739, 3.262, 9.171], [-9.61, 3.298, 9.171], [-6.366, 5.188, 9.225], [-6.396, 3.239, 9.24], [-3.204, 3.214, 9.254], [-3.182, 5.169, 9.285], [-7.99, 0.688, 9.961], [-11.122, 0.756, 10.032], [-1.574, 2.55, 10.05], [-1.545, 0.626, 10.079], [-8.017, 2.608, 10.061], [-4.795, 0.624, 10.121], [-4.805, 2.551, 10.128], [-11.195, 2.774, 10.245], [-10.669, 0.268, 11.629], [-8.44, 0.764, 12.004], [-1.082, 0.667, 12.155], [-4.97, 0.724, 12.231], [-1.142, 3.394, 12.333], [-9.212, 3.529, 12.308], [-4.966, 3.455, 12.504], [-11.57, 3.732, 12.822], [-2.988, 1.439, 13.344], [-7.189, 3.327, 13.45], [-2.984, 4.228, 13.583], [-11.842, 1.047, 13.563], [-6.886, 0.809, 13.664], [-9.64, 2.161, 14.183], [-0.949, 2.301, 14.383], [-4.862, 2.322, 14.57], [-9.342, 4.838, 14.602], [-0.638, 4.842, 14.788], [-5.242, 4.908, 14.91], [-3.026, 3.431, 15.811], [-7.377, 3.881, 15.734], [-11.414, 3.698, 15.533], [-2.846, 0.97, 15.784], [-7.312, 1.479, 15.826], [-11.478, 1.291, 15.92], [-0.856, 3.019, 16.935], [-5.311, 3.274, 17.084], [-9.446, 3.028, 16.836], [-0.78, 0.573, 17.043], [-5.159, 0.831, 17.033], [-9.395, 0.591, 16.955], [-2.998, 4.586, 17.861], [-7.451, 4.737, 17.92], [-11.503, 4.603, 17.891], [-3.101, 1.985, 18.395], [-7.376, 2.091, 18.501], [-11.557, 2.004, 18.52], [-0.984, 3.05, 19.349], [-5.173, 3.05, 19.419], [-9.468, 3.104, 19.349], [-0.936, 0.258, 19.416], [-5.204, 0.237, 19.342], [-9.476, 0.33, 19.505], [-3.076, 3.801, 20.529], [-7.345, 3.829, 20.546], [-11.572, 3.781, 20.555], [-3.12, 1.006, 20.576], [-7.294, 1.015, 20.62], [-11.592, 0.987, 20.709], [-0.98, 2.034, 21.468], [-5.209, 2.081, 21.506], [-9.458, 2.094, 21.573], [-0.899, 4.619, 22.011], [-5.241, 4.695, 22.071], [-9.482, 4.68, 22.108], [-3.019, 3.539, 22.912], [-7.42, 3.566, 22.932], [-11.523, 3.579, 23.073], [-3.099, 1.132, 23.037], [-7.338, 1.207, 23.043], [-11.585, 1.186, 23.133], [-0.965, 2.763, 24.108], [-5.182, 2.945, 24.045], [-9.431, 2.853, 24.38], [-1.001, 0.355, 24.098], [-5.179, 0.528, 24.288], [-9.512, 0.45, 24.233]]}, "structure_relaxed_in_r2scan": {"lattice_angstrom": [[0.0, 5.194, 0.0], [-12.754, 0.0, 0.0], [3.617, -1.931, 40.043]], "species": ["Ru", "Ru", "Ru", "Ru", "Ru", "Ru", "Si", "Ru", "Ru", "Si", "Ru", "Si", "Ru", "Ru", "Ru", "Si", "Si", "Si", "Si", "N", "Ga", "N", "Ga", "Ga", "N", "Ga", "N", "Ga", "N", "N", "Ga", "N", "Ga", "N", "Ga", "N", "N", "Ga", "Ga", "Ga", "N", "Ga", "N", "N", "Ga", "N", "N", "Ga", "N", "Ga", "Ga", "Ga", "N", "Ga", "N", "Ga", "N", "Ga", "N", "Ga", "N", "Ga", "N", "Ga", "N", "Ga", "N", "Ga", "N", "Ga", "N", "Ga", "N", "Ga", "N", "Ga", "N", "Ga", "N", "Ga", "N", "Ga", "N", "Ga", "N", "Ga", "N", "Ga", "N", "Ga", "N", "Ga", "N", "Ga", "N", "Ga", "N", "Ga", "N", "Ga", "N", "Ga", "N", "Ga", "N", "Ga", "N", "Ga", "N", "Ga", "N", "Ga", "N", "Ga", "N", "Ga", "Ga", "Ga", "N", "Ga", "N", "N", "N", "N", "N", "N", "Ga", "Ga", "Ga", "Ga", "N", "Ga", "Ga", "N", "N", "Ga", "N", "N", "Ga", "N", "N", "Ga", "N", "Ga", "N", "Ga", "Ga", "Si", "Ru", "Ru", "Ru", "Si", "Si", "Si", "Ru", "Si", "Ru", "Ru", "Si", "Si", "Ru", "Ru", "Ru", "Ru", "Ru", "Ru", "Si", "Si", "Si", "Ru", "Ru", "Ru", "Ru", "Ru", "Ru", "Si", "Si", "Si", "Ru", "Ru", "Ru", "Ru", "Ru", "Ru", "Si", "Si", "Si", "Ru", "Ru", "Ru", "Ru", "Ru", "Ru", "Si", "Si", "Si", "Ru", "Ru", "Ru", "Ru", "Ru", "Ru", "Si", "Si", "Si", "Ru", "Ru", "Ru", "Ru", "Ru", "Ru", "Si", "Si", "Si"], "cartesian_positions_angstrom": [[-10.929, 1.41, -14.998], [-6.697, 1.307, -14.916], [-2.49, 1.416, -14.753], [-10.59, 3.94, -14.351], [-6.863, 3.878, -14.281], [-2.495, 4.024, -14.141], [-4.834, 0.169, -13.784], [-4.604, 2.825, -13.562], [-0.169, 2.872, -13.487], [-8.7, 5.034, -13.441], [-8.951, 2.133, -13.323], [-1.107, 0.401, -12.998], [-11.607, 0.362, -12.78], [-6.571, 0.776, -12.232], [-3.341, 0.75, -12.138], [-11.037, 2.705, -12.064], [-2.051, 2.752, -12.014], [-7.471, 2.97, -11.808], [-4.928, 2.3, -11.362], [-11.117, 3.213, -10.315], [-11.178, 5.26, -10.349], [-1.696, 3.227, -10.273], [-1.706, 5.231, -10.222], [-7.874, 0.126, -10.163], [-7.874, 3.324, -10.102], [-4.809, 5.218, -10.06], [-4.814, 3.24, -9.909], [-0.014, 2.582, -9.381], [-0.045, 0.626, -9.314], [-9.563, 0.653, -9.311], [-9.549, 2.606, -9.307], [-3.192, 0.625, -9.063], [-3.154, 2.566, -9.102], [-6.366, 0.662, -9.018], [-6.418, 2.597, -8.999], [-0.008, 3.226, -7.502], [-9.565, 3.238, -7.449], [-0.009, 5.194, -7.452], [-9.573, 5.203, -7.442], [-3.178, 5.176, -7.266], [-3.171, 3.229, -7.298], [-6.386, 5.193, -7.235], [-6.389, 3.25, -7.223], [-11.169, 0.636, -6.506], [-11.172, 2.599, -6.518], [-1.552, 0.632, -6.431], [-8.025, 0.644, -6.423], [-1.548, 2.585, -6.448], [-4.772, 0.637, -6.37], [-8.024, 2.595, -6.412], [-4.767, 2.581, -6.38], [-4.78, -0.006, -4.555], [-4.779, 3.242, -4.568], [-1.582, -0.001, -4.594], [-1.584, 3.236, -4.611], [-11.162, 0.006, -4.637], [-11.162, 3.232, -4.654], [-7.986, 0.002, -4.587], [-7.983, 3.243, -4.588], [-6.377, 2.599, -3.682], [-6.377, 0.642, -3.682], [-3.188, 2.599, -3.682], [-3.188, 0.642, -3.682], [0.0, 2.599, -3.682], [0.0, 0.642, -3.682], [-9.565, 2.599, -3.682], [-9.565, 0.642, -3.682], [-3.188, 0.002, -1.841], [-3.188, 3.239, -1.841], [0.0, 0.002, -1.841], [0.0, 3.239, -1.841], [-9.565, 0.002, -1.841], [-9.565, 3.239, -1.841], [-6.377, 0.002, -1.841], [-6.377, 3.239, -1.841], [-4.783, 2.599, -0.92], [-4.783, 0.642, -0.92], [-1.594, 2.599, -0.92], [-1.594, 0.642, -0.92], [-11.16, 2.599, -0.92], [-11.16, 0.642, -0.92], [-7.971, 2.599, -0.92], [-7.971, 0.642, -0.92], [-1.594, 0.002, 0.92], [-1.594, 3.239, 0.92], [-11.16, 0.002, 0.92], [-11.16, 3.239, 0.92], [-7.971, 0.002, 0.92], [-7.971, 3.239, 0.92], [-4.783, 0.002, 0.92], [-4.783, 3.239, 0.92], [-3.188, 2.599, 1.841], [-3.188, 0.642, 1.841], [0.0, 2.599, 1.841], [0.0, 0.642, 1.841], [-9.565, 2.599, 1.841], [-9.565, 0.642, 1.841], [-6.377, 2.599, 1.841], [-6.377, 0.642, 1.841], [0.0, 0.002, 3.682], [0.0, 3.239, 3.682], [-9.565, 0.002, 3.682], [-9.565, 3.239, 3.682], [-6.377, 0.002, 3.682], [-6.377, 3.239, 3.682], [-3.188, 0.002, 3.682], [-3.188, 3.239, 3.682], [-1.598, 2.594, 4.605], [-1.596, 0.636, 4.607], [-11.162, 2.595, 4.577], [-11.163, 0.647, 4.569], [-7.968, 2.598, 4.596], [-7.966, 0.645, 4.583], [-4.782, 2.594, 4.611], [-4.78, 0.635, 4.612], [-11.173, 5.193, 6.39], [-7.945, 5.197, 6.414], [-1.607, 5.182, 6.451], [-11.173, 3.245, 6.403], [-4.771, 5.184, 6.463], [-7.964, 3.24, 6.439], [-1.607, 3.223, 6.454], [-4.782, 3.223, 6.466], [-9.572, 0.665, 7.247], [-12.743, 0.635, 7.328], [-6.37, 0.627, 7.364], [-9.587, 2.609, 7.31], [-12.744, 2.585, 7.335], [-6.382, 2.579, 7.375], [-3.194, 2.564, 7.387], [-3.182, 0.609, 7.406], [-9.529, 5.226, 9.047], [0.009, 5.181, 9.161], [-12.745, 3.239, 9.163], [-9.623, 3.291, 9.136], [-6.372, 5.179, 9.236], [-6.399, 3.232, 9.239], [-3.201, 3.198, 9.257], [-3.175, 5.152, 9.291], [-7.995, 0.691, 9.941], [-11.119, 0.724, 10.014], [-1.575, 2.521, 10.069], [-1.533, 0.607, 10.07], [-8.042, 2.594, 10.041], [-4.787, 0.617, 10.106], [-4.81, 2.535, 10.142], [-11.193, 2.748, 10.231], [-10.654, 0.243, 11.616], [-8.46, 0.832, 12.011], [-1.054, 0.67, 12.161], [-4.912, 0.739, 12.223], [-1.127, 3.411, 12.317], [-9.196, 3.431, 12.277], [-4.986, 3.466, 12.503], [-11.542, 3.742, 12.845], [-2.967, 1.442, 13.322], [-7.205, 3.342, 13.512], [-2.976, 4.214, 13.593], [-11.818, 1.068, 13.571], [-6.841, 0.834, 13.631], [-9.664, 2.188, 14.239], [-0.961, 2.31, 14.389], [-4.851, 2.341, 14.59], [-9.351, 4.886, 14.623], [-0.624, 4.85, 14.757], [-5.236, 4.929, 14.916], [-3.021, 3.418, 15.807], [-7.403, 3.937, 15.767], [-11.407, 3.72, 15.538], [-2.827, 0.928, 15.762], [-7.286, 1.506, 15.822], [-11.495, 1.298, 15.952], [-0.845, 3.005, 16.943], [-5.337, 3.302, 17.09], [-9.448, 3.045, 16.867], [-0.776, 0.542, 17.052], [-5.188, 0.852, 17.035], [-9.395, 0.604, 16.961], [-2.973, 4.605, 17.852], [-7.46, 4.793, 17.956], [-11.496, 4.637, 17.915], [-3.126, 2.021, 18.349], [-7.361, 2.136, 18.48], [-11.557, 2.052, 18.529], [-0.994, 3.068, 19.362], [-5.178, 3.064, 19.447], [-9.44, 3.121, 19.382], [-0.94, 0.292, 19.425], [-5.192, 0.268, 19.339], [-9.478, 0.366, 19.547], [-3.082, 3.803, 20.529], [-7.331, 3.853, 20.578], [-11.57, 3.8, 20.558], [-3.122, 1.025, 20.547], [-7.273, 1.052, 20.606], [-11.605, 1.018, 20.71], [-1.012, 2.043, 21.492], [-5.2, 2.06, 21.534], [-9.431, 2.106, 21.609], [-0.875, 4.624, 22.022], [-5.217, 4.677, 22.075], [-9.492, 4.684, 22.126], [-2.987, 3.584, 22.919], [-7.428, 3.575, 22.961], [-11.506, 3.619, 23.105], [-3.084, 1.165, 23.052], [-7.341, 1.214, 23.053], [-11.588, 1.221, 23.11], [-0.943, 2.797, 24.109], [-5.159, 2.966, 24.053], [-9.42, 2.916, 24.44], [-0.98, 0.369, 24.124], [-5.167, 0.539, 24.268], [-9.532, 0.5, 24.246]]}}], "notes_on_the_results": {"notes": ["the search could add or remove atoms at the chemical potentials given, as if from a reservoir, and the interface energy includes what that gained; had the two crystals been their only source, with pure elements left over, the same cells would give 2.23 J/m², or less if those elements reacted in turn"]}, "run_times": ["structure search with the learned potential PET-MAD (214 atoms): 1,024 s on 16 vCPUs (AMD EPYC).", "r²SCAN relaxation in our DFT code (214 atoms): 474 s on 16 vCPUs (AMD EPYC).", "r²SCAN single point in our DFT code (214 atoms): 1,486 s on 16 vCPUs (AMD EPYC)."]}